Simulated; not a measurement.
{"formula": "SrNbO2N", "space_group": "Ima2", "property": "electronic permittivity and Born charges", "method": {"name": "HSE06 perturbation theory, with the ions held, on the structure from r²SCAN", "program": "dft", "known_error": "In our tests of HSE06 on 19 crystals without moments, the electronic permittivity was typically 2% from the measured one, and at worst 35% too low."}, "notes": ["The indices and the reflectance, at normal incidence, hold well below the gap and above the vibrations, and the polarisability is by Clausius and Mossotti's relation. A single permittivity is a mean over directions, and the single index and the reflectance follow from the mean electronic permittivity. The principal indices are listed lowest first, and the birefringence is their spread.", "Tensors have x along a and y in the plane of a and b, and a Born tensor is that of the atom at its site's listed position, with a row for each direction of the field. An element's sites are numbered in the structure's order.", "The remaining notes are on the crystal's structure and ground state.", "The gap in r²SCAN is typically 20 to 30% too narrow, by our tests."], "caution": "Some of these results are doubtful; see the notes after them.", "values": {"electronic_permittivity": 5.48, "refractive_index": 2.34, "principal_refractive_indices": [2.243, 2.375, 2.402], "birefringence": 0.159, "reflectance_below_the_gap": 0.161, "electronic_polarisability_Å3_per_formula_unit": 9.62, "electronic_permittivity_tensor": [[5.03, 0, 0], [0, 5.64, 0], [0, 0, 5.77]], "born_charges_e": [{"site": "Sr", "mean": 2.54, "tensor": [[2.66, 0.05, 0], [-0.13, 2.52, 0], [0, 0, 2.45]]}, {"site": "Nb", "mean": 6.8, "tensor": [[6.77, 0, 0], [0, 7.23, 0.12], [0, -0.65, 6.41]]}, {"site": "O1", "mean": -3.06, "tensor": [[-5.52, -0.3, 0], [-1.04, -1.79, 0], [0, 0, -1.86]]}, {"site": "O2", "mean": -2.89, "tensor": [[-1.95, 0, 0], [0, -4.29, 1.57], [0, 1.05, -2.42]]}, {"site": "N", "mean": -3.4, "tensor": [[-1.96, 0, 0], [0, -3.67, -2.14], [0, -2.36, -4.57]]}]}, "structure": {"cell": {"a": 7.995, "b": 5.768, "c": 5.832}, "sites": [["Sr", "4a", 0, 0, 0], ["Nb", "4b", 0.25, 0.0134, 0.5003], ["O", "4a", 0, 0, 0.4517], ["O", "4b", 0.25, 0.7204, 0.6688], ["N", "4b", 0.25, 0.2218, 0.7397]], "relaxed_in": "r²SCAN", "starting_structure": "a calculated one from the Open Quantum Materials Database"}, "ground_state": {"method": "r²SCAN", "program": "dft", "energy_above_hull_meV_per_atom": 0, "magnetic_order": "none"}, "notes_on_the_results": {"notes": ["The structure's stability wasn't tested in HSE06. In r²SCAN a vibration at Γ is imaginary, at 83i cm⁻¹."]}, "run_times": {"this_property": ["HSE06 single point (10 atoms, 3×3×3 k-mesh): 8 s on 16 vCPUs (AMD EPYC).", "HSE06 DFPT permittivity and Born charges with their ground state (10 atoms, 3×3×3 k-mesh, further k-points of its own for the field's response): 98 s on 16 vCPUs (AMD EPYC).", "Together these used 28 vCPU-minutes."]}}